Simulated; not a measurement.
{"formula": "BaSrCuO3", "space_group": "C2/m", "property": "surface energy and band edges", "of": {"face": "(1 0 0)", "termination": "BaSrO2, with Cu2O2 at 1.91 Å beneath it as cut"}, "method": {"name": "r²SCAN on a slab, with HSE06 for the band edges that are marked so", "program": "dft", "known_error": "Magnets with a gap are untested, and on ten faces of other crystals ionisation energies were on average 0.8 eV too low in r²SCAN and 0.4 eV off in HSE06, and up to 1.7 and 1.1 too low."}, "notes": ["The slab was started in the crystal's magnetic order, and no other was tried at the face.", "The moments are sizes, for each element's outermost atoms, however deep those lie. Each is within a sphere whose radius is about 0.4 of its atom's shortest bond, so a change in that bond at the face changes the value by that alone.", "The cut breaks 6.8 Ba–O (2.63 Å) and 6.8 Sr–O (2.57 Å) bonds per nm², for the two new faces together.", "The slab's atoms weren't shaken in DFT, so any distortion that orders the orbitals at the face may have been missed. In our tests with a U on six faces whose ions have a choice of orbitals, shaking lowered two surface energies, by 12 and 23%.", "The slab is bare and stoichiometric. A learned potential (PET-OMat) chose its cut and starting positions, from which r²SCAN relaxed it, with its middle held. A reconstruction may have been missed.", "The remaining notes are on the crystal's structure and ground state.", "r²SCAN can choose the wrong magnetic order, or give one to a crystal that really has none."], "caution": "The crystal's structure or ground state is in some doubt; see the notes after the results.", "structure": {"cell": {"a": 13.33, "b": 4, "c": 7.347, "beta": 105.8}, "sites": [["Ba", "4i", 0.1452, 0, 0.0751], ["Sr", "4i", 0.1469, 0, 0.5707], ["Cu", "4i", 0.4992, 0, 0.7312], ["O", "4i", 0.0003, 0, 0.2686], ["O", "4i", 0.3474, 0, 0.6608], ["O", "4i", 0.3502, 0, 0.1903]], "relaxed_in": "r²SCAN", "starting_structure": "a calculated one from the Alexandria database", "slab": {"atoms": 72, "thickness_A": 19.2, "surface_cell": {"a": 7.35, "b": 8.0, "gamma": 90.0}}}, "values": {"surface_energy_J_per_m2": 0.56, "ionisation_energy_eV": 2.31, "electron_affinity_eV": 1.21, "ionisation_energy_hse06_eV": 3.44, "electron_affinity_hse06_eV": 0.71, "gap_at_face_eV": 1.09, "tensile_surface_stress_averaged_over_directions_N_per_m": 2.1, "outer_atoms_move_out_from_slab_middle_A": {"Ba": 0.09, "Sr": -0.05, "O": -0.01}, "moment_within_spheres_of_topmost_atoms_μB": {"Cu": 0.41}, "their_moment_within_spheres_in_the_crystal_μB": {"Cu": 0.44}}, "ground_state": {"method": "r²SCAN", "program": "dft", "energy_above_hull_meV_per_atom": 7, "magnetic_order": "antiferromagnetic"}, "notes_on_the_results": {"notes": ["The remaining notes are on the crystal's structure and ground state.", "Without a U, the gap in r²SCAN of a compound with moments on an open d shell can be several times too narrow."]}, "run_times": {"this_property": ["The learned potential PET-OMat, first guess at the structure, which DFT may not use (24 atoms): 9 s on 4 vCPUs (Intel Xeon).", "The learned potential PET-OMat, screening and relaxations of candidate slabs, 4 runs: from 61 s (at most 96 atoms, 1 face) to 7.8 min (at most 96 atoms, 13 faces) on 16 vCPUs (AMD EPYC), summing to 13 min.", "r²SCAN relaxation in a fixed cell, 11 runs (spin-polarised, cell with vacuum): from 31 s (48 atoms, 6 k-points, 4 steps) to 6.4 min (72 atoms, 12 k-points, 9 steps) on 16 vCPUs (AMD EPYC), summing to 26 min.", "r²SCAN single point, 16 runs: from 12 s (24 atoms, 36 k-points, spin-polarised) to 3.8 min (72 atoms, 15 k-points, spin-polarised, cell with vacuum) on 16 vCPUs (AMD EPYC), summing to 16 min.", "r²SCAN single point with band energies, 5 runs (spin-polarised): from 9 s (24 atoms, 18 k-points, bands at 1 k-point) to 4.6 min (72 atoms, 15 k-points, bands at 17 k-points, cell with vacuum) on 16 vCPUs (AMD EPYC), summing to 12 min.", "HSE06 single point with band energies (24 atoms, 18 k-points, bands at 6 k-points, spin-polarised): 47 s on 16 vCPUs (AMD EPYC).", "HSE06 single point, 4 runs (48 atoms, cell with vacuum): from 2.0 min (4 k-points, spin-polarised) to 6.3 min (6 k-points, spin-polarised) on 16 vCPUs (AMD EPYC), summing to 14 min.", "Together these used 22 vCPU-hours.", "These runs were for 4 cuts of its faces together."]}}